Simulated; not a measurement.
{"formula": "LaVO4", "space_group": "P2_1/c", "property": "the optical frequencies, with the atoms that move in each", "method": {"name": "lattice dynamics at Γ, starting from the crystal as relaxed in vdW-DF-cx", "program": "VASP 6.6.1", "run_in": "vdW-DF-cx", "as_run": ["VASP calculated the vibrations at Γ from displacements in vdW-DF-cx, for the relaxed crystal."], "in_general": "The harmonic frequencies at the zone centre of the primitive cell are calculated in the ground state's own method and magnetic order, for a metal or an insulator. They leave out the longitudinal shift, anharmonicity and the rest of the zone, so they can't show that a crystal is stable. Against 15 or more crystals' measurements, r²SCAN's and HSE06's highest frequency was typically 2 or 3% off, more if soft. Our DFT code gives the force constants, or VASP the forces on displaced atoms, from which our own scripts take them. The scripts impose the crystal's symmetry and the acoustic sum rule, and find the modes."}, "notes": ["VASP calculated the vibrations at Γ from displacements in vdW-DF-cx, for the relaxed crystal."], "values": {"lowest_optical_vibration_at_Γ_in_cm⁻¹": 64, "highest_vibration_at_Γ_without_the_longitudinal_shift_in_cm⁻¹": 881}, "structure": {"cell": {"a": 6.684, "b": 7.255, "c": 8.352, "beta": 125.76}, "sites": [["La", "4e", 0.1728, 0.157, 0.2771], ["V", "4e", 0.3152, 0.6658, 0.199], ["O", "4e", 0.1107, 0.6542, 0.6134], ["O", "4e", 0.1825, 0.0019, 0.7557], ["O", "4e", 0.3427, 0.607, 0.0158], ["O", "4e", 0.3865, 0.2219, 0.1174]], "relaxed_in": "vdW-DF-cx", "starting_structure": "a measured one from the Crystallography Open Database"}, "notes_on_the_results": {"notes": ["Optical vibrations at Γ in cm⁻¹, each with the element that has the largest share of its kinetic energy: 64 (68% La), 71 (75% La), 78 (75% La), 88 (71% La), 92 (61% La), 95 (53% O), 102 (79% La), 102 (73% La), 118 (80% La), 120 (61% O), 125 (76% La), 127 (64% O), 132 (65% O), 143 (53% O), 154 (73% O), 154 (56% O), 156 (91% O), 157 (46% O), 165 (37% La), 169 (34% O), 170 (42% O), 187 (47% O), 190 (77% O), 199 (81% O), 204 (53% O), 221 (85% O), 225 (82% O), 229 (80% O), 230 (75% O), 240 (70% O), 252 (81% O), 253 (97% O), 254 (93% O), 281 (88% O), 289 (91% O), 293 (79% O), 298 (95% O), 321 (83% O), 321 (94% O), 340 (97% O), 350 (88% O), 361 (94% O), 361 (95% O), 378 (95% O), 381 (89% O), 386 (88% O), 391 (90% O), 415 (78% O), 421 (92% O), 423 (73% O), 427 (77% O), 432 (96% O), 470 (82% O), 768 (66% O), 771 (67% O), 775 (65% O), 787 (67% O), 794 (69% O), 794 (65% O), 812 (71% O), 821 (72% O), 831 (70% O), 835 (79% O), 840 (69% O), 850 (97% O), 853 (86% O), 860 (98% O), 869 (83% O), 881 (78% O). In a polar crystal these are the transverse frequencies.", "Each element's frequency in cm⁻¹, if one of its atoms moved in every primitive cell, all in step, with the other atoms held, as a root mean square over sites and directions: La 129, V 506 and O 484. The root mean square of all the frequencies at Γ, with the three acoustic ones as zero, is 449 cm⁻¹."]}, "run_times": {"this_calculation": ["VASP, vdW-DF-cx forces in one displaced cell for Γ phonons, 36 runs (24 atoms, 36 k-points): 6.8 to 16 min each on 16 vCPUs, summing to 6.1 h."]}}